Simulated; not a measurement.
{"formula": "YMgPt4", "space_group": "F-43m", "property": "optical response and colour of a metal", "method": {"name": "r²SCAN", "program": "dft", "known_error": "In our tests on 21 metals, its reflectance near 633 nm missed the measured one by 4 percentage points in the median, but by 19 to 28 in copper, TiN and AuAl₂, and in an earlier test by 38 in VN."}, "notes": ["The spectrum is that of independent particles, without local fields or spin–orbit coupling. The free electrons' damping isn't calculated, but taken as 0.1 eV. The transitions between bands are smeared by 0.1 eV, and their lifetimes, which would smooth peaks and dips, are left out.", "A reflectance is a flat surface's at normal incidence, and the colour is that of its mirror reflection in daylight. They and ε are means over polarisations. The film is free-standing and has that mean ε, and the sunlight is AM1.5G. The sphere is far smaller than the wavelength, and a value for a range is a mean over photon energy. The dip is the lowest clear local minimum from 390 to 750 nm, and its place is only rough.", "The lowest plasmon is taken as the first energy at which ε₁ rises through zero with an ε₂ under 2, or under 5 if that zero is sharp. The strongest peak of energy loss can lie far higher. Over 8 eV ε₁ often grazes zero, so the plasmon can be many eV wide, and another zero could have counted. Its energy hasn't been tested against measurement."], "values": {"unscreened_plasma_energy_of_free_electrons_eV": 4.69, "lowest_plasmon_eV": 12.42, "interband_onset_eV": null, "reflectance_percent": {"450 nm": 57, "550 nm": 57, "633 nm": 53, "650 nm": 53}, "permittivity_at_633_nm": {"ε1": 0.22, "ε2": 19}, "dip_in_reflectance": {"wavelength_nm": 600, "reflectance_percent": 52}, "interband_ε2": {"0.5 eV": 27, "0.75 eV": 65, "1 eV": 57, "1.25 eV": 24, "1.5 eV": 19, "2 eV": 19, "3 eV": 12, "5 eV": 7.4}, "colour_CIELAB": {"L*": 79, "a*": -4, "b*": -3, "C*": 5}, "sunlight_absorbed_by_an_opaque_piece_percent": 38, "daylight_through_a_10_nm_film_percent": 20, "absorption_of_a_small_sphere_in_water_um2_per_um3": {"400 to 700 nm": 15, "700 to 1350 nm": 5.5}, "mean_interband_ε2_from_800_to_2500_nm": 41}, "structure": {"cell": {"a": 7.544}, "sites": [["Y", "4a", 0, 0, 0], ["Mg", "4c", 0.25, 0.25, 0.25], ["Pt", "16e", 0.6243, 0.6243, 0.6243]], "relaxed_in": "r²SCAN", "starting_structure": "a calculated one from the Alexandria database"}, "ground_state": {"method": "r²SCAN", "program": "dft", "energy_above_hull_meV_per_atom": 39, "magnetic_order": "none"}, "notes_on_the_results": {"notes": ["The mean ε₁ first rises through zero at 0.59 eV, but with an ε₂ of 51 that is too damped to count as a plasmon. The lowest zero that is sharp, or has little loss, is the plasmon at 12.42 eV.", "Up to 8 eV, the mean ε₂ of the transitions between bands has a local peak of 68 at 0.8 eV. It is already over 1 at 0.3 eV, the lowest energy that is looked at, so no onset is given. A clear window, in which it stays under 1 just above the plasmon, is looked for only where the plasmon lies under 5 eV.", "The absorption of a small sphere of it in water has no strong, clear peak between 0.5 and 5 eV, but rises to 66 μm² per μm³ by 5 eV. The sphere's plasmon needs ε₁ near −3.5 and a small ε₂.", "The remaining notes are on the crystal's structure and ground state.", "Spin–orbit coupling takes the ground state's density of states at the Fermi level from 0.36 to 0.46 per eV per atom."]}, "run_times": {"this_property": ["r²SCAN single point with independent-particle optics (6 atoms, 8×8×8 k-mesh, 105 bands, k·p interpolation between the k-points): 35 s on 4 vCPUs (AMD EPYC)."]}}